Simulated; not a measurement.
{"formula": "LiLaGe2", "space_group": "Pnma", "property": "orbital make-up of the electronic states", "method": {"name": "r²SCAN, with Löwdin's projections of the states", "program": "our DFT code", "known_error": "In our tests on 61 crystals, our DFT code and VASP agreed within 0.05 eV on a centre and 1 point on a share nine times in ten, but another choice of orbitals often changes a share by 10 to 60% of itself, and typically moves a centre by 0.1 eV, or by 0.3 for an early metal's d and 0.7 for a metal's p."}, "notes": ["Our DFT code projects the states on free atoms' orbitals, made orthogonal by Löwdin's method, and our own script averages over energy, so counts and shares are approximate.", "A shell's centre is the mean energy of the middle 80% of its filled states, over all its element's atoms, and its marks are the means around their 10% and 90% points. Its count includes its share of the bonds, so a formally empty shell has one too.", "Energies are from the Fermi level, and states are counted down to −12 eV, or −17 for La 5d, Ge 4s and Ge 4p. A shell may have gaps between its marks, so its centre is a mean and needn't be a level. Weight in a distant band can pull a mark far out, and the centre too.", "Densities of states are of both spins, and are converged to about 5%, except beside narrow peaks and in dips. Those at the Fermi level are averaged over about 0.1 eV, so beside a steep edge they take in its tail.", "The rest of the states lies in shells that aren't named, such as most elements' outer s, or in no orbital, as between the atoms. Most metals' empty p shells aren't projected on, so their neighbours' counts and shares take in part of that weight.", "The d shell of La is wide enough to take in part of the neighbours' states, so its weight in the filled states and at the Fermi level can be too high.", "The f shell of La is empty in the free atom, so its count is mixed in from other states, and its weight in the filled states and at the Fermi level depends much on the projection."], "caution": "The crystal's structure or ground state is in some doubt; see the notes after the results.", "values": {"filled_shells": {"La 5d": {"electrons_per_atom": 2.2, "centre_eV": -2.45, "lower_mark_eV": -7.8, "upper_mark_eV": -0.5}, "La 4f": {"electrons_per_atom": 0.2, "centre_eV": -1.71, "lower_mark_eV": -5.3, "upper_mark_eV": -0.3}, "Ge 4s": {"electrons_per_atom": 1.4, "centre_eV": -8.66, "lower_mark_eV": -10.8, "upper_mark_eV": -5.2}, "Ge 4p": {"electrons_per_atom": 3.0, "centre_eV": -2.7, "lower_mark_eV": -6.3, "upper_mark_eV": -1.1}}, "states_at_the_fermi_level_per_eV_per_atom": 0.24, "mean_states_per_eV_per_atom_in_ranges_from_the_fermi_level": {"−1.5 to 0 eV": 0.33, "−0.3 to 0 eV": 0.27, "0 to 0.3 eV": 0.21, "0 to 1.5 eV": 0.5}, "shares_at_the_fermi_level_percent": {"La 5d": 52, "Ge 4p": 34, "La 4f": 6, "Ge 4s": 3, "the rest": 5}, "states_at_the_fermi_level_per_eV_per_atom_of_its_element": {"La 5d": 0.5, "La 4f": 0.062, "Ge 4s": 0.014, "Ge 4p": 0.16}}, "structure": {"cell": {"a": 7.907, "b": 4.012, "c": 10.915}, "sites": [["Li", "4c", 0.0064, 0.25, 0.1113], ["La", "4c", 0.3613, 0.25, 0.8662], ["Ge", "4c", 0.282, 0.25, 0.5706], ["Ge", "4c", 0.3394, 0.25, 0.1815]], "relaxed_in": "r²SCAN", "starting_structure": "a measured one from the Crystallography Open Database"}, "ground_state": {"method": "r²SCAN", "program": "our DFT code", "energy_above_hull_meV_per_atom": 0, "magnetic_order": "none"}, "notes_on_the_results": {"notes": ["Within 1.5 eV of the Fermi level the density of states, per eV and atom and averaged over about 0.1 eV, is highest (0.95) at +1.40 eV. Within 1.5 eV of the Fermi level it is lowest (0.13) at −0.50 eV.", "The remaining notes are on the crystal's structure and ground state.", "Learned potentials relaxed some other structures of this formula and put them higher, and DFT didn't calculate them, so one may still be lower."]}, "run_times": {"this_property": ["Our DFT code, r²SCAN single point with density of states (16 atoms, 180 k-points, 864-point k-mesh for the density of states): 44 s on 16 vCPUs (AMD EPYC)."]}}